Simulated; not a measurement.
{"formula": "BaYBi", "space_group": "I4/mmm", "property": "magnetic moments under pressure", "method": {"name": "r²SCAN+rVV10, from cells of slightly less and more volume with the shape and atoms relaxed, at 0 K", "program": "dft", "known_error": "In our tests of r²SCAN on three strongly magnetic metals, the net moment's fall with pressure was within 12% of the measured one in two of them, but three times too small in YFe₂, and in 29 crystals whose d ln m/d ln V was 1 or more, another meta-GGA found no magnetic order in half, and typically differed by a factor of two in the rest."}, "notes": ["The values leave out spin–orbit coupling.", "The remaining notes are on the crystal's structure and ground state.", "r²SCAN+rVV10 can give a metal moments that are too large, or that the real one lacks, and can choose the wrong order."], "values": {"log_moment_slope_with_log_volume": 0.07, "hydrostatic_bulk_modulus_GPa": 36.8}, "structure": {"cell": {"a": 4.965, "c": 18.164}, "sites": [["Ba", "4e", 0, 0, 0.1761], ["Y", "4c", 0, 0.5, 0], ["Bi", "4e", 0, 0, 0.3789]], "relaxed_in": "r²SCAN+rVV10", "starting_structure": "a calculated one from the Alexandria database"}, "ground_state": {"method": "r²SCAN+rVV10", "program": "dft", "energy_above_hull_meV_per_atom": 30, "magnetic_order": "ferromagnetic"}, "notes_on_the_results": {"notes": ["With 2% less and more volume (steps of 0.02 in ln V), and the shape and atoms relaxed, in the same magnetic order, the pressure changes by +0.77 and −0.70 GPa, which is a bulk modulus of 36.8 GPa. Each 1% of volume changes a by 0.35% and c by 0.31%.", "The integral of the spin density's size, which is 0.37 μB per atom, changes by −0.30% when squeezed and by −0.01% when stretched, so d ln m/d ln V is 0.07. The net moment changes by −0.001 and −0.002 μB per formula unit."]}, "run_times": {"this_property": ["r²SCAN+rVV10 relaxation in a fixed cell, 5 runs (6 atoms, 392 k-points, spin-polarised): from 10 s (1 step) to 21 s (3 steps) on 16 vCPUs (AMD EPYC), summing to 75 s."]}}